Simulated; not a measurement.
{"formula": "KNaSiF6", "space_group": "Pnma", "property": "electric field gradients and quadrupole couplings", "method": {"name": "r²SCAN", "program": "dft", "known_error": "In our tests on 74 crystals, 83 quadrupole couplings of various elements lay typically 10% from the measured ones, and within 25% four times in five, though small ones can be far off."}, "notes": ["The gradients are for atoms at rest. Vzz is the tensor's principal value of largest size. A coupling is the size of eQVzz/h, for the isotope's tabulated quadrupole moment Q (Stone, IAEA, INDC(NDS)-0833, 2021). A site's number counts its element's sites in the structure's order.", "The remaining notes are on the crystal's structure and ground state.", "The gap of a halide in r²SCAN is typically 25 to 35% too narrow, by our tests."], "structure": {"cell": {"a": 9.34, "b": 5.397, "c": 9.606}, "sites": [["K", "4c", 0.0216, 0.25, 0.1744], ["Na", "4c", 0.3754, 0.25, 0.9486], ["Si", "4c", 0.2298, 0.25, 0.5781], ["F", "4c", 0.1096, 0.25, 0.4424], ["F", "4c", 0.3479, 0.25, 0.7112], ["F", "8d", 0.1307, 0.0269, 0.654], ["F", "8d", 0.1754, 0.5273, -0.0056]], "relaxed_in": "r²SCAN", "starting_structure": "a measured one from the Crystallography Open Database"}, "values": {"sites": {"K": {"Vzz_1e21_V_per_m2": -1.32, "asymmetry": 0.54, "isotope": "39K", "quadrupole_coupling_size_MHz": 1.92, "highest_NQR_line_MHz": 1.01}, "Na": {"Vzz_1e21_V_per_m2": -0.67, "asymmetry": 0.59, "Vzz_axis": "at 17° to its shortest bond (to F)", "isotope": "23Na", "quadrupole_coupling_size_MHz": 1.68, "highest_NQR_line_MHz": 0.888}, "Si": {"Vzz_1e21_V_per_m2": 0.55, "asymmetry": 0.38}, "F1": {"Vzz_1e21_V_per_m2": 10.5, "asymmetry": 0.07}, "F2": {"Vzz_1e21_V_per_m2": 11.8, "asymmetry": 0.06}, "F3": {"Vzz_1e21_V_per_m2": 11.3, "asymmetry": 0.0}, "F4": {"Vzz_1e21_V_per_m2": 11.0, "asymmetry": 0.1}}}, "ground_state": {"method": "r²SCAN", "program": "dft", "energy_above_hull_meV_per_atom": 6, "magnetic_order": "none"}, "run_times": {"this_property": ["r²SCAN single point with electric field gradients (36 atoms, 90 k-points): 13 s on 16 vCPUs (AMD EPYC)."]}}